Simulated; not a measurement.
{"formula": "BaAu2Si", "space_group": "Pm", "property": "plasma frequency and Fermi velocity", "method": {"name": "r²SCAN", "program": "The DFT code and BoltzTraP2 26.3.1", "known_error": "In our tests on 28 metals, its plasma frequencies missed the measured ones by 13% in the median and were mostly too high, most of all in the magnets Fe and FeSn, at 1.7 and 2.6 times the measured."}, "notes": ["BoltzTraP2 interpolated the bands from 3660 irreducible k-points. The sums over the Fermi surface are at 300 K, without spin–orbit coupling. The plasma frequency is Drude's, unscreened. All electrons are taken to have one mean free path λ, which isn't calculated. Correlations that make electrons heavier are left out."], "structure": {"cell": {"a": 4.747, "b": 4.613, "c": 5.092, "beta": 94.24}, "sites": [["Ba", "1a", 0, 0, 0], ["Au", "1a", 0.4838, 0, 0.5206], ["Au", "1b", 0.8225, 0.5, 0.4462], ["Si", "1b", 0.3211, 0.5, 0.5527]], "relaxed_in": "r²SCAN", "starting_structure": "a calculated one from the Alexandria database"}, "values": {"plasma_frequency_eV": 2.89, "rms_fermi_velocity_1e5_m_per_s": 6.42, "resistivity_times_mean_free_path_1e-16_ohm_m2": 43.9, "lowest_plasma_frequency_eV": 1.03, "highest_plasma_frequency_eV": 3.88, "resistivity_times_mean_free_path_along_best_axis_1e-16_ohm_m2": 28.3, "resistivity_times_mean_free_path_along_worst_axis_1e-16_ohm_m2": 188}, "ground_state": {"method": "r²SCAN", "program": "dft", "energy_above_hull_meV_per_atom": 73, "magnetic_order": "none"}, "notes_on_the_results": {"notes": ["The plasma frequency is 3.88 eV along b, 3.00 at 6° from a and 1.03 at 6° from the normal to the ab plane, with a root mean square of 2.89. On their own k-mesh, these sums have 0.22 states per eV and atom at the Fermi level.", "The resistivity times λ is 28.3 × 10⁻¹⁶ Ω m² along b, 36.2 at 10° from a and 188 at 10° from the normal to the ab plane, with a harmonic mean of 43.9."]}, "run_times": {"this_property": ["r²SCAN single point with band energies, 4 runs (4 atoms, 420 k-points): from 19 s (bands at 184 k-points) to 29 s (bands at 320 k-points) on 4 vCPUs (AMD EPYC), summing to 1.7 min.", "r²SCAN single point with band energies, 4 runs (4 atoms, 420 k-points): from 9 s (bands at 501 k-points) to 21 s (bands at 1,830 k-points) on 16 vCPUs (AMD EPYC), summing to 64 s.", "BoltzTraP2, band interpolation and Boltzmann transport, 3 runs (4 atoms, 2 bands): from 5 s (184 irreducible k-points) to 11 s (1,290 irreducible k-points) on 4 vCPUs (AMD EPYC), summing to 21 s.", "BoltzTraP2, band interpolation and Boltzmann transport (4 atoms, 2 bands, 3,660 irreducible k-points): 37 s on 32 vCPUs (AMD EPYC).", "Together these used 45 vCPU-minutes."]}}